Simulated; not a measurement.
{"formula": "Ba2Mn2S5", "space_group": "P4/mmm", "property": "altermagnetism and spin splitting", "method": {"name": "r²SCAN", "program": "dft", "known_error": "Its classing of a given order agreed with a second analysis for all 137 antiferromagnets in our tests, so it is as sure as the calculated order and structure."}, "notes": ["These values belong to the calculated collinear order, which may well not be the real one, and another order would have others.", "The remaining notes are on the crystal's structure and ground state.", "Without a U, r²SCAN can turn an insulating sulfide or selenide with moments into a metal, as r²SCAN did GaV₄S₈ in our tests, though most such metals had no gap in HSE06 either.", "r²SCAN can give a metal moments that are too large, or that the real one lacks, and can choose the wrong order."], "caution": "The crystal's structure or ground state is in some doubt; see the notes after the results.", "structure": {"cell": {"a": 4.759, "c": 9.57}, "sites": [["Ba", "1a", 0, 0, 0], ["Ba", "1b", 0, 0, 0.5], ["Mn", "2h", 0.5, 0.5, 0.2416], ["S", "1c", 0.5, 0.5, 0], ["S", "4i", 0, 0.5, 0.2769]], "relaxed_in": "r²SCAN", "starting_structure": "a calculated one from the Alexandria database"}, "values": {"is_altermagnet": false, "largest_spin_moment_within_a_sphere_μB": 3.73}, "ground_state": {"method": "r²SCAN", "program": "dft", "energy_above_hull_meV_per_atom": 93, "magnetic_order": "antiferromagnetic", "kind_of_order_is_decided_in_this_method": false}, "notes_on_the_results": {"notes": ["In the calculated order, spins are parallel out to 4.76 Å, and opposed in all of the Mn–Mn pairs at 4.95 Å and in none at 6.64 Å. The real crystal's pattern can be another.", "It isn't an altermagnet, since a translation takes one spin's atoms to the other's, which makes the two spins' bands the same at every k-point. None of the orders that were searched is one.", "The remaining notes are on the crystal's structure and ground state.", "The magnetic order is undecided, since the lowest states are too close to rank with confidence."]}}